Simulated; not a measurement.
{"formula": "ThNCl", "space_group": "P4/nmm", "property": "relaxed structure and formation energy", "method": {"name": "r²SCAN", "program": "our DFT code", "known_error": "On oxides and halides in our tests, it missed measured formation enthalpies by 0.07 eV per atom and volumes by 1% on average. Its competing phases and elements may have used one too. Put on one zero, their energies agreed within 0.13 meV per atom in nine of ten, but about one magnetic run in fifty ended in another state."}, "notes": ["A learned potential took the relaxation's first steps, and DFT finished it. No distortion of lower symmetry was looked for, except any that an order of spins or orbitals brings, so the crystal may be unstable against one.", "The values with spin–orbit coupling rest on a further run, with no atom moved. All the others leave it out. In our tests on ThN and ThTe, the coupling raised the formation energy by 0.01 eV per atom in our DFT code, but by 0.06 and 0.03 in VASP.", "The hull is built from a list of measured and predicted phases of these elements, in the same method. Most of those were relaxed by a learned potential and then loosely by DFT, which in a few left the potential's cell as it was.", "In our tests the cohesive energies of Th to Cm missed by up to 1 eV per atom.", "The formation energy is relative to fcc Th, N₂ molecules and Cl₂ molecules.", "Our list of phases has no other structure of this formula, so none was compared.", "Thorium has no stable isotope, so this crystal is radioactive.", "The gap in r²SCAN is typically 20 to 30% too narrow, by our tests."], "values": {"formation_energy_eV_per_atom": -2.442, "energy_above_hull_meV_per_atom": 0, "cohesive_energy_eV_per_atom": 6.45, "band_gap_eV": 2.82, "gap_is_direct": false, "least_direct_gap_eV": 3.17, "density_g_per_cm3": 7.98, "volume_Å3_per_atom": 19.53, "magnetic_order": "none", "formation_energy_with_spin_orbit_eV_per_atom": -2.435, "band_gap_with_spin_orbit_eV": 2.82, "least_direct_gap_with_spin_orbit_eV": 3.11, "dimensions_of_bonding": 3, "is_polar": false, "nearest_neighbours_Å": {"Th–N": 2.35, "Th–Cl": 3.21}, "neighbours": {"Th": "4 N at 2.35 Å and 5 Cl (1 at 3.21 and 4 at 3.25 Å) [1 more Cl at 3.80 Å]", "N": "4 Th at 2.35 Å", "Cl": "5 Th (1 at 3.21 and 4 at 3.25 Å)"}, "shortest_distances_of_other_pairs_Å": {"Th–Th": 3.7}, "lowest_mixture_of_other_formulas": [{"formula": "Th3N4", "space_group": "R-3m", "share_of_atoms": 0.583, "formation_energy_eV_per_atom": -1.84, "structure_is_from": "the Materials Project"}, {"formula": "ThCl4", "space_group": "I4_1/a", "share_of_atoms": 0.417, "formation_energy_eV_per_atom": -2.521, "structure_is_from": "the Materials Project"}], "energy_above_that_mixture_meV_per_atom": -318}, "measured": ["Measured: band gap 3.79 eV (UV-vis diffuse reflectance)."], "structure": {"origin_choice": 2, "cell": {"a": 4.089, "c": 7.01}, "sites": [["Th", "2c", 0.25, 0.25, 0.1646], ["N", "2a", 0.75, 0.25, 0], ["Cl", "2c", 0.25, 0.25, 0.6227]], "relaxed_in": "r²SCAN", "before_relaxation": {"source": "a calculated one from the Materials Project", "space_group": "P4/nmm", "origin_choice": 2, "cell": {"a": 4.096, "c": 6.983}, "sites": [["Th", "2c", 0.25, 0.25, 0.165], ["N", "2a", 0.75, 0.25, 0], ["Cl", "2c", 0.25, 0.25, 0.6222]]}}, "notes_on_the_results": {"notes": ["Through its 4 N and 5 Cl, Th shares faces with 4 Th, edges with 8 Th, and corners with 4 Th.", "The relaxed crystal is itself among the listed phases, one from the Materials Project, and the Materials Project or the COD lists a sample in its space group.", "No moments survive from a start with parallel spins.", "The band gap is indirect, from a point near k = (0.31, 0.31, 0.46) to Γ. The least direct gap lies at Γ. Here k is in the reciprocal axes of the conventional cell."]}, "run_times": {"relaxation_and_ground_state": ["Our DFT code, r²SCAN single point, 3 runs (6 atoms): from 5 s (75 k-points) to 10 s (384 k-points) on 4 vCPUs (AMD EPYC), summing to 22 s.", "Our DFT code, r²SCAN relaxation (6 atoms, 72 k-points, 7 steps): 8 s on 4 vCPUs (AMD EPYC).", "Our DFT code, r²SCAN single point with band energies, 2 runs (6 atoms, 72 k-points): 5 s (bands at 10 k-points) and 6 s (bands at 67 k-points) on 4 vCPUs (AMD EPYC).", "Our DFT code, r²SCAN+SOC single point with band energies (6 atoms, 75 k-points, bands at 13 k-points): 9 s on 4 vCPUs (AMD EPYC).", "Together these used 3.3 vCPU-minutes."]}}